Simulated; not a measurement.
{"formula": "Ca8N4S", "space_group": "F-43m", "property": "piezoelectric response", "method": {"name": "r²SCAN, from the Berry phases and stresses of strained cells, the Born charges and the vibrations at Γ, at 0 K", "program": "dft", "known_error": "In our tests of r²SCAN on three crystals like wurtzite, d₃₃ was 2 to 20% from the measured one, and a soft crystal's coefficients, or those whose electrons' and atoms' parts largely cancel, can be much further off."}, "notes": ["The coefficients are the independent ones of one domain, in Voigt's notation, with x along a and y in the plane of a and b. e is for a held strain, and d for a free crystal. Both change sign in the inverted crystal."], "structure": {"cell": {"a": 10.53}, "sites": [["Ca", "16e", 0.1445, 0.1445, 0.1445], ["Ca", "16e", 0.6082, 0.6082, 0.6082], ["N", "16e", 0.376, 0.376, 0.376], ["S", "4a", 0, 0, 0]], "relaxed_in": "r²SCAN", "starting_structure": "a calculated one from the Alexandria database"}, "values": {"largest_longitudinal_e_C_per_m2": 0.54, "largest_longitudinal_d_pC_per_N": 9.8, "largest_shear_d_pC_per_N": 16.9, "size_of_hydrostatic_d_pC_per_N": 0.0, "largest_longitudinal_g_mV_m_per_N": 68.7, "largest_thickness_coupling_k2_percent": 2.3, "largest_shear_thickness_coupling_k2_percent": 5.6, "largest_clamped_film_e31f_C_per_m2": 0.49, "largest_harvesting_figure_GPa": 1.7, "e_C_per_m2": {"e14": -0.47}, "d_pC_per_N": {"d14": -16.9}, "elastic_constants_GPa": {"C11": 63.9, "C12": 50.1, "C44": 27.9}}, "ground_state": {"method": "r²SCAN", "program": "dft", "energy_above_hull_meV_per_atom": 55, "magnetic_order": "none"}, "notes_on_the_results": {"notes": ["The longitudinal e is largest in size along [111], at −0.54 C/m². Of that, +0.08 comes from the electrons with the atoms held, and −0.62 from the atoms' shifts, to which the vibration at 126 cm⁻¹ (52% Ca and 46% S, by kinetic energy) gives −0.43.", "A plate's most nearly longitudinal thickness vibration has a coupling k² of up to 2.3%, with the plate's normal along [111]. Along it, the static permittivity with the cell held is 15.2, and the stiffness against stretching is 92 GPa. A shear thickness vibration's k² is up to 5.6%, with the normal along [110]. Its motion is along (x, y, z) = (0.00, 0.00, 1.00), with an e of 0.47 C/m² in size and a stiffness at zero field of 27.9 GPa. The static permittivity along that normal is 15.2.", "In a film that its substrate holds in the plane, the transverse coefficient e₃₁,f, which is the charge on its faces for a stretch in the plane, is up to 0.49 C/m² in size, with the film's normal along (x, y, z) = (0.59, 0.59, 0.55). With that normal, e₃₁,f is +0.49 C/m² for a stretch along (x, y, z) = (0.71, −0.71, 0.00), against +0.48 for one across that. Of the +0.49, −0.08 comes from the electrons with the atoms held, and +0.57 from the atoms' shifts, to which the vibration at 126 cm⁻¹ (52% Ca and 46% S, by kinetic energy) gives +0.39. The harvesting figure e₃₁,f²/ε is up to 1.7 GPa, with the normal along (x, y, z) = (0.59, 0.59, 0.55), where the film's relative permittivity is 15.5.", "In size, the largest longitudinal d is 9.8 pC/N, along [111]. The largest voltage coefficient g of a plate with electrodes on its faces, which is d over the free crystal's permittivity, both along its normal, is 68.7 mV m/N, along [111]. The largest shear coefficient of any cut is 16.9 pC/N in size, with the field along [001], and the shear in the plane normal to the field. The crystal isn't polar, so an equal pressure on all sides gives no polarisation.", "The remaining notes are on the crystal's structure and ground state.", "At its size, the gap in r²SCAN is typically 20 to 40% too narrow, by our tests, and can be under half the real one."]}, "run_times": {"this_property": ["r²SCAN DFPT Γ-point phonons, permittivity and Born charges with their ground state (13 atoms, 5×5×5 k-mesh, further k-points of its own for the field's response): 31 s on 16 vCPUs (AMD EPYC).", "r²SCAN single point with Berry-phase polarisation, 3 runs (13 atoms, 5×5×5 k-mesh): 11 to 32 s each on 4 vCPUs, summing to 64 s.", "Together these used 13 vCPU-minutes."]}}